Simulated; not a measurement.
{"formula": "Mg3TeSe2", "space_group": "Cc", "property": "Seebeck coefficient against doping and temperature", "of": {"carriers": "holes"}, "method": {"name": "Boltzmann equation at a constant relaxation time, on HSE06's bands with spin–orbit coupling, as our own script fitted them to its levels and r²SCAN's", "program": "The DFT code and BoltzTraP2 26.3.1"}, "notes": ["BoltzTraP2 interpolated the bands from 175 k-points that symmetry leaves distinct, and misses further points near the edges by about 1 meV.", "Each mass is that of one parabolic band with as many holes and the same conductivity or Seebeck coefficient.", "The values without an axis are for grains of all orientations side by side. In so low a symmetry the axes are the conductivity's principal ones, which are found anew at each doping and temperature.", "While one sign of carrier conducts, the coefficient depends on how the relaxation time changes with energy, and not on its length. The second set of values has scattering in proportion to the density of states, which in doped crystals missed measurements by more, nearly always falling short, and sometimes had the wrong sign.", "The highest power factor is sought among the dopings of 10¹⁷ to 10²¹ per cm³ that give the coefficient the carriers' own sign, and leave the Fermi level within 0.5 eV of the gap.", "Doping only moves the Fermi level in the static crystal's bands, which is crude at 10²¹ per cm³. Phonon drag and polarons are left out, and whether the crystal can be so doped or so heated isn't calculated.", "The remaining notes are on the crystal's structure and ground state.", "The gap in r²SCAN+rVV10 is typically 20 to 30% too narrow, by our tests.", "With spin–orbit coupling a gap in r²SCAN+rVV10 is usually too narrow, so it needn't be nearer the real one than the gap without."], "caution": "Some of these results are doubtful; see the notes after them.", "values": {"net_doping_per_cm3": [1e+18, 1e+19, 1e+20, 1e+21], "seebeck_coefficient_microvolt_per_K": {"300 K": [575, 380, 204, 70], "600 K": [685, 487, 293, 116], "900 K": [731, 532, 335, 144]}, "seebeck_coefficient_with_scattering_by_density_of_states_microvolt_per_K": {"300 K": [457, 264, 104, 33], "600 K": [596, 398, 211, 77], "900 K": [667, 469, 275, 107]}, "seebeck_coefficient_by_axis_microvolt_per_K": {"best conducting": {"300 K": [573, 377, 201, 70], "600 K": [680, 482, 288, 111], "900 K": [722, 524, 327, 133]}, "second": {"300 K": [588, 394, 217, 66], "600 K": [694, 496, 300, 118], "900 K": [742, 543, 346, 157]}, "third": {"300 K": [571, 376, 205, 87], "600 K": [706, 508, 315, 147], "900 K": [764, 566, 370, 183]}}, "conductivity_over_relaxation_time_1e18_per_ohm_m_s": {"300 K": [0.022, 0.21, 1.9, 13], "600 K": [0.015, 0.15, 1.4, 11], "900 K": [0.012, 0.12, 1.1, 9.6]}, "conductivity_over_relaxation_time_by_axis_1e18_per_ohm_m_s": {"best conducting": {"300 K": [0.048, 0.47, 4.2, 28], "600 K": [0.032, 0.32, 3.1, 24], "900 K": [0.024, 0.24, 2.4, 19]}, "second": {"300 K": [0.011, 0.11, 1.1, 7.7], "600 K": [0.0085, 0.085, 0.83, 6.6], "900 K": [0.007, 0.069, 0.68, 5.9]}, "third": {"300 K": [0.0059, 0.058, 0.51, 3.8], "600 K": [0.0043, 0.043, 0.42, 3.7], "900 K": [0.0038, 0.038, 0.38, 3.5]}}, "fermi_level_below_the_valence_band_top_eV": {"300 K": [-0.1, -0.04, 0.03, 0.14], "600 K": [-0.28, -0.16, -0.04, 0.12], "900 K": [-0.48, -0.3, -0.12, 0.09]}, "conductivity_mass_in_electron_masses": {"300 K": [1.3, 1.3, 1.5, 2.2], "600 K": [1.9, 1.9, 2.0, 2.5], "900 K": [2.4, 2.4, 2.5, 2.9]}, "seebeck_mass_in_electron_masses": {"300 K": [1.9, 1.9, 2.1, 2.4], "600 K": [2.2, 2.2, 2.2, 2.2], "900 K": [2.1, 2.1, 2.1, 1.9]}, "highest_power_factor_over_relaxation_time_1e10_W_per_m_K2_s": {"300 K": 9.2, "600 K": 18, "900 K": 21}, "doping_at_that_power_factor_per_cm3": {"300 K": 3e+20, "600 K": 5e+20, "900 K": 6e+20}, "seebeck_coefficient_at_that_power_factor_microvolt_per_K": {"300 K": 140, "600 K": 172, "900 K": 185}, "gap_of_these_bands_eV": 3.09}, "structure": {"cell": {"a": 7.461, "b": 12.939, "c": 7.452, "beta": 109.3}, "sites": [["Mg", "4a", 0, 0.0824, 0], ["Mg", "4a", 0.0262, 0.239, 0.5018], ["Mg", "4a", 0.031, 0.4057, 0.0222], ["Te", "4a", 0.3934, 0.086, 0.1308], ["Se", "4a", 0.3928, 0.2544, 0.6339], ["Se", "4a", 0.3947, 0.4175, 0.1332]], "relaxed_in": "r²SCAN+rVV10", "starting_structure": "a calculated one from the Alexandria database"}, "ground_state": {"method": "r²SCAN+rVV10", "program": "dft", "energy_above_hull_meV_per_atom": 27, "magnetic_order": "none"}, "notes_on_the_results": {"notes": ["The bands are r²SCAN's, corrected by a fit to HSE06's own levels at 38 k-points. Near the edges the fit misses a point that is left out of it by about 4 meV, on average.", "The bands have a gap of 3.09 eV, against a gap of 2.88 eV in r²SCAN with spin–orbit coupling.", "Within 0.3 eV of their top, the valence bands have maxima at Γ (one valley) and at Γ (one valley, 0.13 eV lower)."], "on_the_method": {"known_error": "In our only tests with gaps over 1 eV in r²SCAN, on three oxides and TiCoSb, whose gaps reach 2.2 eV, it fell short of all 14 measured coefficients, typically by a third."}}, "run_times": {"this_property": ["r²SCAN single point, 2 runs (12 atoms): 14 s (3×3×3 k-mesh) and 37 s (5×5×5 k-mesh) on 4 vCPUs (AMD EPYC).", "r²SCAN single point with band energies (12 atoms, 3×3×3 k-mesh, bands at 77 k-points): 17 s on 16 vCPUs (AMD EPYC).", "r²SCAN single point with band energies (12 atoms, 3×3×3 k-mesh, bands at 10 k-points): 19 s on 4 vCPUs (AMD EPYC).", "r²SCAN+SOC single point with band energies, 5 runs (12 atoms, 3×3×3 k-mesh): from 23 s (bands at 8 k-points) to 64 s (bands at 59 k-points) on 16 vCPUs (AMD EPYC), summing to 3.5 min.", "Gaussian-process model of a hybrid's correction to the bands, 3 runs: 2 to 3 s each on 4 vCPUs, summing to 7 s.", "HSE06+SOC single point with band energies, 3 runs (12 atoms, 18 k-points, light settings): from 2.8 min (bands at 9 k-points) to 3.6 min (bands at 12 k-points) on 32 vCPUs (AMD EPYC), summing to 9.4 min.", "BoltzTraP2, band interpolation and Boltzmann transport (12 atoms, 16 bands, 175 irreducible k-points): 6 s on 4 vCPUs (AMD EPYC).", "BoltzTraP2, band interpolation and search for valleys (12 atoms, 16 bands, 175 irreducible k-points): 4 s on 4 vCPUs (AMD EPYC).", "Together these used 6.1 vCPU-hours."]}}